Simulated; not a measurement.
{"formula": "Sb3Te", "space_group": "R-3m", "property": "Mössbauer parameters", "of": {"nucleus": "121Sb"}, "method": {"name": "r²SCAN+rVV10", "program": "dft", "known_error": "In our tests its isomer shifts missed 16 measured ones by 0.5 mm/s on average, and its quadrupole couplings missed 83 measured ones of various elements, three of them Sb's, by 10% in the median."}, "notes": ["The parameters are for atoms at rest. Velocities are for the γ ray of 37.13 keV. The coupling is eQVzz, for the ground level's tabulated quadrupole moment Q of −543 mb (Stone, IAEA, INDC(NDS)-0833, 2021). A site's number counts its element's sites in the structure's order.", "The isomer shift is against InSb, from the density at the nucleus by a straight line that is fitted to the measured shifts of 16 sites. In our tests that line put InSb itself at +0.47 mm/s, and not at zero. How well it ranks similar crystals hasn't been tested.", "Spin–orbit coupling is left out, which can move the gradients at and beside Sb and Te. In our tests it moved some heavy elements' by next to nothing, and Bi's in Bi₂Se₃ by over half."], "caution": "Some of these results are doubtful; see the notes after them.", "structure": {"cell": {"a": 4.377, "c": 21.591}, "sites": [["Sb", "3a", 0, 0, 0], ["Sb", "6c", 0, 0, 0.2534], ["Te", "3b", 0, 0, 0.5]], "relaxed_in": "r²SCAN+rVV10", "starting_structure": "a calculated one from the Alexandria database"}, "values": {"sites": {"Sb1": {"isomer_shift_mm_per_s": -1.75, "quadrupole_coupling_mm_per_s": 0.22, "Vzz_1e21_V_per_m2": -0.5, "asymmetry": 0, "Vzz_axis": "along c"}, "Sb2": {"isomer_shift_mm_per_s": -3.73, "quadrupole_coupling_mm_per_s": -0.53, "Vzz_1e21_V_per_m2": 1.2, "asymmetry": 0, "Vzz_axis": "along c"}}, "mean_isomer_shift_mm_per_s": -3.07}, "ground_state": {"method": "r²SCAN+rVV10", "program": "dft", "energy_above_hull_meV_per_atom": 83, "magnetic_order": "none"}, "notes_on_the_results": {"notes": ["At Sb1, a coarser mesh of k-points changes the quadrupole coupling by 0.02 mm/s.", "By Löwdin's projections, Sb1's valence shell holds 1.73 s and 3.27 p electrons, of which the p orbital along the axis of Vzz holds 1.10 electrons, and the two across it 1.09 each on average; Sb2's valence shell holds 1.84 s and 3.09 p electrons, of which the p orbital along the axis of Vzz holds 1.02 electrons, and the two across it 1.03 each on average. These counts move charge from anions to cations, so they compare only between sites with like neighbours, and to about 0.03 electron. In our tests an imbalance of under 0.2 electron followed the gradient poorly. In a few test crystals an s electron was worth about −19 mm/s of shift, and a p electron +1."]}, "run_times": {"this_property": ["r²SCAN+rVV10 single point with electric field gradients, 2 runs (4 atoms): 9 s (4,000 k-points) and 16 s (8,788 k-points) on 16 vCPUs (AMD EPYC).", "r²SCAN+rVV10 single point (4 atoms, 2,048 k-points): 18 s on 4 vCPUs (AMD EPYC).", "Together these used 7.9 vCPU-minutes."]}}